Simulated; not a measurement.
{"formula": "Pt2NiAl", "space_group": "Fm-3m", "property": "magnetic ground state among collinear orders", "method": {"name": "r²SCAN", "program": "dft", "known_error": "On metals of V to Ni other than oxides and halides in our tests, it told rightly whether a magnet has a net moment or is an antiferromagnet in 82 of 96, made strong magnets' net moments 14% too large on average, and gave moments to 13 of 22 that have no magnetic order. Its competing phases and elements may have used any of our builds. Put on one zero, their energies agreed within 0.13 meV per atom in nine of ten, but about one magnetic run in fifty ended in another state."}, "notes": ["The moments are spins alone, and a site's is that within a sphere whose radius is about 0.4 of its atom's shortest bond.", "The values with spin–orbit coupling rest on a further run, with no atom moved and the spins started along c. All the others leave it out.", "Moments that are too large can reverse the polarisation's sign, as they do in iron.", "In our tests r²SCAN made most magnetic metals' net moments too large, a few by over half. A weak moment can be several times too large, and even a large one may not be real."], "caution": "Some of these results are doubtful; see the notes after them.", "structure": {"cell": {"a": 6.012}, "sites": [["Pt", "8c", 0.25, 0.25, 0.25], ["Ni", "4a", 0, 0, 0], ["Al", "4b", 0.5, 0.5, 0.5]], "relaxed_in": "r²SCAN", "starting_structure": "a calculated one from the Alexandria database"}, "values": {"magnetic_order": "ferromagnetic", "kind_of_order_is_decided_in_this_method": true, "net_moment_μB_per_formula_unit": 0.43, "magnetisation_T": 0.092, "site_moments_μB": {"Pt": -0.03, "Ni": 0.53}, "spin_polarisation_at_fermi_level_percent": -44, "with_spin_orbit": {"sizes_of_spin_moments_μB": {"Ni": 0.5}, "net_spin_moment_μB_per_formula_unit": 0.41}, "without_it_on_the_same_k_points": {"sizes_of_spin_moments_μB": {"Ni": 0.53}, "net_spin_moment_μB_per_formula_unit": 0.42}, "list_of_orders": [{"order": "parallel spins", "energy_meV_per_magnetic_atom": 0}, {"order": "spins opposed in half of the Ni–Ni pairs at 4.25 Å and all at 6.01 Å", "energy_meV_per_magnetic_atom": 3.5}, {"order": "spins opposed in 2/3 of the Ni–Ni pairs at 4.25 Å and 1/3 at 6.01 Å", "energy_meV_per_magnetic_atom": 8.3}, {"order": "spins opposed in 2/3 of the Ni–Ni pairs at 4.25 Å and none at 6.01 Å", "energy_meV_per_magnetic_atom": 9.4}]}, "ground_state": {"method": "r²SCAN", "program": "dft", "energy_above_hull_meV_per_atom": 84}, "notes_on_the_results": {"notes": ["By their coarse meshes of k-points, the list's energies can be several meV off.", "The polarisation is averaged over about 0.1 eV, and is negative since it favours the minority spin.", "The crystal lies 84 meV per atom above another structure of this formula, one from Alexandria in space group P4/mmm.", "This is the lowest state found from five collinear starts. The list's distances and energies, per Ni, are from rougher runs with fewer k-points, on the structure relaxed from parallel spins. With the two compared states relaxed and with the full k-points, the best other state lies 5.4 meV per Ni higher. The list leaves out the state without moments, which lies at +13.1."]}}